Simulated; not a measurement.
{"what": "The passage of one Cl atom through graphene with a divacancy.", "series": ["Non-metal atoms through graphene with a divacancy (the atom changes)", "Cl atoms through openings in graphene (the opening changes)", "Cl atoms through sheets with a divacancy (the sheet changes)"], "method": "Plane-wave PAW DFT in VASP 6.6.1, with Gaussian smearing of 0.05 eV, and a correction of the energy for the cell's dipole. Structures, and every value that names no other method, are from r²SCAN+rVV10 on a shifted 2×2 k-mesh, at its own lattice constant. Structures, paths and vibrations are on quicker settings (450 eV, coarser grids and softer datasets), and the values under energies are single points at 500 eV. At each minimum and top the next lower total moment was tried too. So was the next higher, if the free guest and the empty sheet have that much, if moments were opposed, or if the gap for turning a spin was under 1.2 eV. Where a low-lying state had two or more unpaired electrons on separate atoms, one start with those opposed was tried as well. The values of HSE06+D3(BJ), rev-vdW-DF2, RPBE+D3(0) are single points at those structures, from r²SCAN+rVV10's lowest spin state and any of another total within 0.4 eV, and not their own minima or saddles. D3 is added by the library dftd3, with no three-body term. Each value under energies includes the change that r²SCAN+rVV10 gave on a shifted 4×4 k-mesh. The periodic cell is neutral, with one guest, and the sheet free-standing, with no substrate or field. Spin is collinear, with no spin–orbit coupling. Energies are static, with no zero-point or thermal terms, except where they say so.", "search": "The learned potential PET-MAD-S 1.6 proposed the structures: it dropped the atom on up to ten spots of each face (or of one, where they're alike) and put it at 16 random places in the sheet, all within 2.5 Å of the defect's middle, and relaxed 5 ways through, of which 1 had its minima relaxed in DFT. The minima and tops given here were then relaxed in r²SCAN+rVV10, with every atom free and the cell fixed, by our own optimiser. A hop's images were roughly relaxed across it, each with a spring to its proposed place, and its saddle was then converged with no spring. A saddle's order was tested only in the guest's own vibrations. The atom was also dropped into the widest channel in r²SCAN+rVV10 itself, and straight over the potential's best landing if that lay within the sheet and no other drop had reached it. The path is the lowest over all those hops, which may be joined through copies by symmetry. Hops that looked far lower than the highest weren't climbed. No path was tried on which the atom stays behind in place of one of the sheet's, or carries one away, so a lower route may exist.", "lab_check": "This kind missed its only measured barrier: r²SCAN+rVV10 gives 4.2 eV for H through flat graphene, four times the 1.0 eV that one lab infers for it (Sun et al., arXiv:1912.09220), perhaps of another process. H's binding to graphene is within 3% of a value inferred from its lifetime on graphite, and Si's bond in graphene's vacancy within 4% of its imaged length. Six of seven observed sites or moments are right. The exception is H on h-BN, which is seen on B in a thin film, and here rests unbonded. Nothing is checked for the chalcogenides, or for a barrier at a defect.", "known_errors": "The search can miss a lower path or minimum. Two random cases that were searched again, harder and from another seed, gave the same within 1 meV, which is too few to say how often. The cell's size is still untested for atoms. The other functionals are at the main one's lattice constant, so part of their spread is strain. In graphene and h-BN, RPBE gains about 0.8 eV for each Å by which the sheet's bonds lengthen in all, which can be most of a low barrier, and rev-vdW-DF2 a third of that. ", "definitions": "A minimum counts if the guest has pulled none of the sheet's atoms from its place and lies within 3.3 Å of the defect's axis, or else only where no other was found. A landing is the lowest such one that an atom dropped from that side relaxed into, which can lie within the sheet, or any lower one on the paths at over 0.5 Å from the middle on that side, if the way from there has the same top. A barrier is the path's top over that landing, so it leaves out the energy to get away again afterwards. The binding energy is the free atom's and the empty sheet's, less that of the deepest minimum that counts, which needn't lie on the path. A height is over the sheet's middle plane, as that lies about the atom. ", "empty_sheet": {"cell": "C70", "lattice_constant_A": 2.456, "faces_are_alike": true, "widest_straight_channel_radius_to_the_nuclei_A": 1.77, "buckling_A": 0.0, "cell_moment_muB": 0, "about": "It was relaxed from the lowest form that an earlier search, in our DFT code, had found from starts near the plain cut. One whose atoms have hopped to other sites could be lower.", "largest_move_as_the_opening_relaxed_A": 0.34}, "free_atom_moment_muB": {"r²SCAN+rVV10": 1.0, "HSE06+D3(BJ)": 1.0, "rev-vdW-DF2": 1.0, "RPBE+D3(0)": 1.0}, "energies": {"barrier_from_above_eV": {"r²SCAN+rVV10": 1.43, "HSE06+D3(BJ)": 1.28, "rev-vdW-DF2": 1.88, "RPBE+D3(0)": 2.35}, "binding_energy_eV": {"r²SCAN+rVV10": 1.4, "HSE06+D3(BJ)": 1.33, "rev-vdW-DF2": 1.54, "RPBE+D3(0)": 1.32}, "top_over_the_free_atom_eV": {"r²SCAN+rVV10": 0.03, "HSE06+D3(BJ)": -0.05, "rev-vdW-DF2": 0.34, "RPBE+D3(0)": 1.03}, "deepest_minimum_over_half_a_molecule_of_Cl₂_eV": {"r²SCAN+rVV10": -0.11, "HSE06+D3(BJ)": -0.01, "rev-vdW-DF2": -0.12, "RPBE+D3(0)": -0.02}, "top_over_half_a_molecule_of_Cl₂_eV": {"r²SCAN+rVV10": 1.32, "HSE06+D3(BJ)": 1.27, "rev-vdW-DF2": 1.76, "RPBE+D3(0)": 2.33}, "deepest_minimum_over_an_adatom_on_the_perfect_sheet_eV": {"r²SCAN+rVV10": -0.52, "HSE06+D3(BJ)": -0.65, "rev-vdW-DF2": -0.47, "RPBE+D3(0)": -0.33}, "top_over_an_adatom_on_the_perfect_sheet_eV": {"r²SCAN+rVV10": 0.92, "HSE06+D3(BJ)": 0.63, "rev-vdW-DF2": 1.4, "RPBE+D3(0)": 2.02}}, "agreement": {"barrier_from_above": "The 4 functionals span 1.07 eV (75% of r²SCAN+rVV10's value), and agree on the sign.", "binding_energy": "The 4 functionals span 0.22 eV (16% of r²SCAN+rVV10's value), and agree on the sign.", "top_over_the_free_atom": "The 4 functionals span 1.08 eV (3600% of r²SCAN+rVV10's value), and differ in sign."}, "the_guest's_vibrations_per_cm": {"about": "Harmonic, and negative where imaginary. The sheet is held still, so the top's lowest, which is taken as the one along the path, can be real. Those under about 100, or 200 for H, are within the noise.", "at_the_landing_from_above": [124, 153, 288], "at_the_top": [-69, 382, 466]}, "what_zero_point_energy_would_add_to_the_barrier_eV": 0.02, "rates": {"about": "Passages a second of an atom at the upper landing, by harmonic transition-state theory with no tunnelling: the prefactor times exp(−barrier/kT). The prefactor has only the guest's own vibrations and zero-point energy, with the sheet held still and soft or imaginary modes taken as at least 50 cm⁻¹, so it's rough, by a factor of ten or more. It leaves out getting away on the far side, and the atom's leaving, pairing or etching the sheet by easier ways.", "at_25_C": {"log10_of_the_prefactor_per_s": 11.9, "log10_of_the_rate_per_s": {"r²SCAN+rVV10": -12.3, "HSE06+D3(BJ)": -9.8, "rev-vdW-DF2": -19.9, "RPBE+D3(0)": -27.9}, "spread_in_decades": 18.1}, "at_400_C": {"log10_of_the_prefactor_per_s": 11.9, "log10_of_the_rate_per_s": {"r²SCAN+rVV10": 1.2, "HSE06+D3(BJ)": 2.4, "rev-vdW-DF2": -2.1, "RPBE+D3(0)": -5.6}, "spread_in_decades": 8.0}}, "landing_from_above": {"height_A": 2.08, "nearest_neighbours_A": {"C": [1.88]}, "moment_in_the_guest's_paw_sphere_muB": 0.0, "guest_bader_charge_e": -0.26, "largest_move_of_a_sheet_atom_A": 0.39, "cell_moment_muB": {"r²SCAN+rVV10": 0.0, "HSE06+D3(BJ)": 1.0, "rev-vdW-DF2": 0.0, "RPBE+D3(0)": 0.0}, "about_the_moments": "On so coarse a k-mesh a hybrid can give a sheet with little or no gap a false moment."}, "top_of_the_path": {"height_A": 0.56, "nearest_neighbours_A": {"C": [1.73, 1.74]}, "moment_in_the_guest's_paw_sphere_muB": 0.02, "guest_bader_charge_e": 0.11, "largest_move_of_a_sheet_atom_A": 0.6, "sheet_bonds_opened": ["C–C from 1.80 to 2.72 Å", "C–C from 1.80 to 2.57 Å"], "cell_moment_muB": {"r²SCAN+rVV10": 1.0, "HSE06+D3(BJ)": 1.0, "rev-vdW-DF2": 1.0, "RPBE+D3(0)": 1.0}, "energy_of_deforming_the_sheet_alone_eV": 2.66}, "path": {"about": "From above to below, in r²SCAN+rVV10 on the quicker settings and the coarser mesh. Energies count from the landing from above, and the images' include the smearing's entropy. Images are only roughly relaxed, on springs, and can lie a few per cent over a saddle. Of two humps in a hop that mirror each other only one was climbed.", "steps": [{"minimum_eV": 0.0, "height_A": 2.08, "nearest_neighbours_A": {"C": [1.88]}}, {"hop": "it gave no reliable top, but its images lie well under the highest hop's", "highest_image_eV": 0.59}, {"minimum_eV": 0.59, "height_A": 1.19, "nearest_neighbours_A": {"C": [1.75, 1.75]}}, {"hop": "climbed", "top_eV": 1.46, "images_height_A": [1.19, 0.86, 0.56, 0.37, 0.0], "images_eV": [0.59, 0.95, 1.46, 0.92, 0.65], "images_cell_moment_muB": [1.0, 1.0, 1.0, 1.0, 1.0]}, {"minimum_eV": 0.65, "height_A": 0.0, "nearest_neighbours_A": {"C": [1.93, 1.94, 1.94, 1.94]}}, {"hop": "a copy of another by symmetry", "top_eV": 1.46, "images_height_A": [-0.0, -0.37, -0.56, -0.86, -1.19], "images_eV": [0.65, 0.92, 1.46, 0.95, 0.59], "images_cell_moment_muB": [1.0, 1.0, 1.0, 1.0, 1.0]}, {"minimum_eV": 0.59, "height_A": -1.19, "nearest_neighbours_A": {"C": [1.75, 1.75]}}, {"hop": "it gave no reliable top, but its images lie well under the highest hop's", "highest_image_eV": 0.59}, {"minimum_eV": 0.0, "height_A": -2.08, "nearest_neighbours_A": {"C": [1.88]}}], "crosses_this_far_from_the_axis_A": 0.0}, "structures": {"about": "Cartesian positions in Å, from r²SCAN+rVV10, of the guest and then of 24 of the sheet's atoms about its way.", "cell": [[14.737, 0.0, 0.0], [-7.368, 12.762, 0.0], [0.0, 0.0, 14.0]], "empty": ["C -1.94 2.46 0.00", "C -0.87 1.54 0.00", "C -1.89 3.87 0.00", "C 1.89 -3.87 0.00", "C 0.87 -1.54 0.00", "C 1.94 -2.46 0.00", "C 1.77 0.02 0.00", "C 3.10 -0.45 0.00", "C 0.43 2.20 0.00", "C 1.69 1.47 0.00", "C -0.64 4.52 0.00", "C 0.53 3.72 0.00", "C 3.20 -1.85 0.00", "C 4.29 0.30 0.00", "C 2.95 2.32 0.00", "C -4.29 -0.30 0.00", "C -4.24 -1.71 0.00", "C -2.95 -2.32 0.00", "C -3.10 0.45 0.00", "C -1.77 -0.02 0.00", "C -3.20 1.85 0.00", "C -0.53 -3.72 0.00", "C -1.69 -1.47 0.00", "C -0.43 -2.20 0.00"], "landing_from_above": ["Cl -1.38 0.02 2.23", "C -1.93 2.46 -0.01", "C -0.85 1.59 0.01", "C -1.88 3.88 -0.04", "C 1.88 -3.86 -0.06", "C 0.88 -1.51 -0.03", "C 1.93 -2.45 -0.04", "C 1.75 0.00 -0.01", "C 3.09 -0.45 -0.01", "C 0.45 2.23 0.02", "C 1.69 1.47 0.00", "C -0.63 4.53 -0.02", "C 0.54 3.73 0.00", "C 3.20 -1.85 -0.03", "C 4.29 0.30 0.00", "C 2.95 2.32 0.00", "C -4.29 -0.30 0.13", "C -4.24 -1.72 0.11", "C -2.95 -2.34 0.05", "C -3.12 0.47 0.18", "C -1.73 -0.02 0.38", "C -3.19 1.83 0.05", "C -0.54 -3.73 -0.05", "C -1.70 -1.54 0.05", "C -0.45 -2.20 -0.03"], "top_of_the_path": ["Cl -0.45 0.23 0.79", "C -1.85 2.50 0.24", "C -0.60 1.90 0.37", "C -1.84 3.91 0.08", "C 1.85 -3.91 0.01", "C 0.64 -1.87 0.21", "C 1.86 -2.50 0.09", "C 1.90 0.37 0.38", "C 3.08 -0.34 0.15", "C 0.64 2.51 0.23", "C 1.88 1.75 0.21", "C -0.61 4.61 0.02", "C 0.63 3.92 0.06", "C 3.09 -1.77 0.08", "C 4.31 0.36 0.01", "C 3.09 2.49 0.02", "C -4.33 -0.36 0.04", "C -4.31 -1.78 -0.02", "C -3.09 -2.50 0.02", "C -3.13 0.36 0.22", "C -2.00 -0.42 0.38", "C -3.09 1.78 0.22", "C -0.61 -3.91 0.03", "C -1.88 -1.79 0.20", "C -0.60 -2.48 0.16"]}, "run_times": ["r²SCAN+rVV10 relaxations of the perfect sheet's unit in VASP, at eight lattice constants (2 atoms): 292 s on 8 vCPUs (AMD EPYC).", "r²SCAN+rVV10 relaxation in VASP, with any trials of other spin states, 9 runs (70 to 71 atoms): 854 to 17,696 s each on 16 vCPUs (AMD EPYC, Intel Xeon).", "a search for resting places and paths, by the learned potential PET-MAD-S 1.6 (71 atoms): 277 s on 8 vCPUs (Intel Xeon).", "r²SCAN+rVV10 relaxation of one image across its path, in VASP, 6 runs (71 atoms): 781 to 7,288 s each on 16 vCPUs (AMD EPYC, Intel Xeon).", "r²SCAN+rVV10 search for a saddle in VASP, which didn't settle (71 atoms): 25,439 s on 16 vCPUs (AMD EPYC).", "r²SCAN+rVV10 search for a saddle in VASP, with the guest's vibrations and any trials of other spin states there (71 atoms): 9,599 s on 16 vCPUs (AMD EPYC).", "single points in VASP, with any trials of other spin states, by r²SCAN+rVV10, rev-vdW-DF2, RPBE+D3(0), 3 runs (70 to 71 atoms): 2,053 to 12,924 s each on 16 vCPUs (AMD EPYC).", "single points in VASP, with any trials of other spin states, by r²SCAN+rVV10, HSE06+D3(BJ), 3 runs (70 to 71 atoms): 1,492 to 6,911 s each on 32 vCPUs (AMD EPYC).", "single points in VASP, with any trials of other spin states, by r²SCAN+rVV10 (70 atoms): 2,963 s on 16 vCPUs (AMD EPYC).", "the guest's vibrations by finite differences, in r²SCAN+rVV10, in VASP (71 atoms): 916 s on 16 vCPUs (AMD EPYC).", "single points in VASP, with any trials of other spin states, by r²SCAN+rVV10, rev-vdW-DF2, RPBE+D3(0), 2 runs (1 to 2 atoms): 192 to 544 s each on 8 vCPUs (AMD EPYC).", "single points in VASP, with any trials of other spin states, by r²SCAN+rVV10, HSE06+D3(BJ), 2 runs (1 to 2 atoms): 138 to 360 s each on 8 vCPUs (AMD EPYC, Intel Xeon).", "single points in VASP, with any trials of other spin states, by r²SCAN+rVV10 (1 atoms): 139 s on 8 vCPUs (AMD EPYC).", "r²SCAN+rVV10 relaxation in VASP, with any trials of other spin states (2 atoms): 203 s on 8 vCPUs (Intel Xeon)."]}